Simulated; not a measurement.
{"formula": "MoO2", "space_group": "Fm-3m", "property": "Bader charges", "method": {"name": "r²SCAN+U (U = 2.7 eV on Mo), with Bader's analysis of the density", "program": "our DFT code", "known_error": "In our tests on over 100 crystals, our DFT code's and VASP's mean charges of an element differed by 0.01 e in the median, and by about 0.3 e at most, in perchlorates, where our DFT code's match a calculation with all the electrons."}, "notes": ["A Bader charge is not an oxidation state: in a salt it's usually smaller, and in an alloy it also counts how the atoms share the space.", "Our own script averages the atoms' charges, and gives any maximum of the density on a bond between two like atoms of a non-metal or metalloid to those atoms.", "The remaining notes are on the crystal's structure and ground state.", "The gap in r²SCAN+U may be too narrow, but a U on Mo or W can also open a gap in a crystal that is really a metal.", "r²SCAN+U can choose the wrong magnetic order, or give one to a crystal that really has none."], "caution": "The crystal's structure or ground state is in some doubt; see the notes after the results.", "structure": {"cell": {"a": 4.938}, "sites": [["Mo", "4a", 0, 0, 0], ["O", "8c", 0.25, 0.25, 0.25]], "relaxed_in": "r²SCAN+U (U = 2.7 eV on Mo)", "starting_structure": "a calculated one from the Alexandria database"}, "values": {"mean_charges_e": {"Mo": 2.38, "O": -1.19}, "mean_basin_volumes_Å3": {"Mo": 10.3, "O": 9.9}}, "ground_state": {"method": "r²SCAN+U", "program": "our DFT code", "energy_above_hull_meV_per_atom": 0, "magnetic_order": "ferromagnetic"}, "notes_on_the_results": {"notes": ["The remaining notes are on the crystal's structure and ground state.", "A U works against bonds between atoms of Mo or W, and favours moments in their place: in our tests with r²SCAN, it removed the pairs of MoO₂'s measured structure, and took the real La₂Mo₂O₇ from 9 to 67 meV per atom above the hull. Here such atoms have moments and lie near enough to bond, so those moments, the structure and any gap may be false, and the crystal may seem more stable than it is."]}, "run_times": {"this_property": ["Our DFT code, r²SCAN+U single point with Bader charges (3 atoms, 12×12×12 k-mesh, spin-polarised): 6 s on 4 vCPUs (AMD EPYC)."]}}